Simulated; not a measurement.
{"formula": "Cu2As4S3Cl2", "space_group": "P2_1/m", "property": "relaxed structure and formation energy", "method": {"name": "r²SCAN+rVV10", "program": "dft", "known_error": "On layered crystals in our tests, it missed measured formation enthalpies by 0.08 eV per atom and volumes by 1.9% on average. Its competing phases and elements may have used any of our builds. Put on one zero, their energies agreed within 0.13 meV per atom in nine of ten, but about one magnetic run in fifty ended in another state."}, "notes": ["A learned potential took the relaxation's first steps, and DFT finished it. No distortion of lower symmetry was looked for, except any that an order of spins or orbitals brings, so the crystal may be unstable against one.", "The hull is built from a list of measured and predicted phases of these elements, in the same method. Most of those were relaxed by a learned potential and then loosely by DFT, which in a few left the potential's cell as it was.", "In our tests the cohesive energies of 22 transition metals missed by 0.4 eV per atom on average, and a compound carries its elements' errors in proportion.", "A label such as As1 counts that element's sites, in the structure's order.", "Our list of phases has no other structure of this formula, so none was compared.", "r²SCAN binds monovalent Cu in halides too weakly against divalent Cu and the metal, by 0.3 to 0.5 eV for each Cu atom in our tests against measurement. So it makes the real CuCl, CuBr and CuI unstable, and halides with less Cu too stable.", "r²SCAN+rVV10 puts Cu's and Ag's filled d levels too high, so such a compound's gap is typically 0.6 to 1.1 eV too narrow, and can close."], "structure": {"cell": {"a": 6.144, "b": 6.897, "c": 11.793, "beta": 102.91}, "sites": [["Cu", "4f", 0.0573, 0.0321, 0.1901], ["As", "2e", 0.4931, 0.25, 0.898], ["As", "2e", 0.5784, 0.25, 0.5958], ["As", "4f", 0.2379, 0.0691, 0.6086], ["S", "2e", 0.7609, 0.25, 0.7866], ["S", "4f", 0.304, -0.0022, 0.8003], ["Cl", "2e", 0.1081, 0.25, 0.0507], ["Cl", "2e", 0.2093, 0.25, 0.3512]], "relaxed_in": "r²SCAN+rVV10", "before_relaxation": {"source": "a calculated one from the Materials Project", "space_group": "P2_1/m", "cell": {"a": 6.272, "b": 7.073, "c": 11.994, "beta": 102.83}, "sites": [["Cu", "4f", 0.0602, 0.0287, 0.192], ["As", "2e", 0.4832, 0.25, 0.8926], ["As", "2e", 0.575, 0.25, 0.5942], ["As", "4f", 0.2355, 0.072, 0.605], ["S", "2e", 0.7558, 0.25, 0.7847], ["S", "4f", 0.2967, 0.0018, 0.7958], ["Cl", "2e", 0.1083, 0.25, 0.0577], ["Cl", "2e", 0.2025, 0.25, 0.3546]]}}, "values": {"formation_energy_eV_per_atom": -0.361, "energy_above_hull_meV_per_atom": 33, "cohesive_energy_eV_per_atom": 3.3, "band_gap_eV": 1.61, "gap_is_direct": false, "least_direct_gap_eV": 1.62, "density_g_per_cm3": 4.05, "volume_Å3_per_atom": 22.14, "magnetic_order": "none", "dimensions_of_bonding": 2, "is_polar": false, "nearest_neighbours_Å": {"Cu–S": 2.23, "As–S": 2.26, "Cu–Cl": 2.3}, "neighbours": {"Cu": "2 S at 2.23 and 2.26 Å and 2 Cl at 2.30 and 2.44 Å [CuS₂Cl₂ tetrahedron, angles 94 to 121°]", "As1": "3 S (2 at 2.26 and 1 at 2.32 Å) [AsS₃ trigonal pyramid]", "As2 and As3": "1 S at 2.26 to 2.28 Å and 2 As at 2.47 to 2.50 Å", "S1": "2 Cu at 2.23 Å and 2 As at 2.28 and 2.32 Å", "S2": "1 Cu at 2.26 Å and 2 As at 2.26 Å", "Cl1 and Cl2": "2 Cu at 2.30 to 2.44 Å (76 to 82° apart)"}, "shortest_distances_of_other_pairs_Å": {"Cu–Cu": 3.01}, "lowest_mixture_of_other_formulas": [{"formula": "Cu9As4S12", "space_group": "R3", "share_of_atoms": 0.505, "formation_energy_eV_per_atom": -0.325, "structure_is_by_analogy": true}, {"formula": "AsCl3", "space_group": "P2_12_12_1", "share_of_atoms": 0.242, "formation_energy_eV_per_atom": -0.905, "structure_is_from": "the Materials Project"}, {"formula": "As", "share_of_atoms": 0.192}, {"formula": "As4S4", "space_group": "P2_1/c", "share_of_atoms": 0.061, "formation_energy_eV_per_atom": -0.163, "structure_is_from": "the Materials Project"}], "energy_above_that_mixture_meV_per_atom": 33}, "notes_on_the_results": {"notes": ["Through its 2 S and 2 Cl, Cu shares an edge with 1 Cu, and corners with 1 Cu (Cu–S–Cu 122°) and 4 As. Through its 3 S, As1 shares corners with 4 Cu and 3 As (As–S–As 107 to 108°). Through its 1 S, As2 shares corners with 2 Cu and 1 As (As–S–As 108°). Through its 1 S, As3 shares corners with 1 Cu and 1 As (As–S–As 107°).", "The strongest bonds, judged by their lengths, form layers, and the shortest contact between those is As–Cl at 3.25 Å.", "The formation energy is relative to fcc Cu, grey As, orthorhombic S₈ and Cl₂ molecules.", "No moments survive from a start with parallel spins.", "The band gap is indirect, from a point near k = (0.15, 0, 0.21) to Γ. At their nearest, the two edges' k-points lie 0.21 Å⁻¹ apart. The least direct gap lies at Γ. Here k is in the reciprocal axes of the conventional cell."]}, "run_times": {"relaxation_and_ground_state": ["The learned potential PET-MAD, first guess at the structure, which DFT may not use (22 atoms): 14 s on 4 vCPUs (AMD EPYC).", "r²SCAN+rVV10 single point (22 atoms, 24 k-points, spin-polarised): 15 s on 16 vCPUs (AMD EPYC).", "r²SCAN+rVV10 relaxation, 2 runs (22 atoms): 15 s (90 k-points, 2 steps) and 24 s (24 k-points, 10 steps) on 16 vCPUs (AMD EPYC).", "r²SCAN+rVV10 single point with band energies, 3 runs (22 atoms, 24 k-points): from 9 s (bands at 11 k-points) to 21 s (bands at 75 k-points) on 16 vCPUs (AMD EPYC), summing to 41 s.", "Together these used 26 vCPU-minutes."]}}